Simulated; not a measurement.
{"formula": "Sc2WO6", "space_group": "P4_2/mnm", "property": "quasiparticle band gap", "method": {"name": "G₀W₀ from r²SCAN, without phonons or spin–orbit coupling, but for the values that name the coupling", "program": "dft", "known_error": "In our tests on 47 oxides of early transition metals, G₀W₀ from r²SCAN was nearly always too wide: by 0.3 eV on average against ten band gaps, and by 1.2 against 37 edges of absorption. With Ti, V or Cr that is probably partly because our basis is incomplete."}, "notes": ["For the gap with spin–orbit coupling, each band edge is moved as the coupling moves it in r²SCAN.", "Excitons absorb light below this gap: by some tens of meV in a covalent semiconductor, by up to several tenths of an eV in an oxide, and by 1 to 4 eV where molecular ions or separate groups, such as NO₂⁻ or VO₄³⁻, hold them.", "The DFT code gives the quasiparticle levels, and our own scripts extrapolate them in plane waves and k-points and interpolate them onto a denser mesh of k-points.", "Coordinates of k are in the reciprocal axes of the conventional cell."], "caution": "Some of these results are doubtful; see the notes after them.", "values": {"band_gap_eV": 4.2, "gap_type": "direct, or nearly so", "valence_top_at": "Γ", "conduction_bottom_at": "Γ", "least_direct_gap_eV": 4.2, "numerical_error_eV": 0.07, "quasiparticle_weight_at_valence_top": 0.74, "quasiparticle_weight_at_conduction_bottom": 0.78, "gap_between_the_same_states_in_r²SCAN_eV": 2.91, "gap_between_the_same_states_with_bare_exchange_eV": 13.1, "band_gap_with_spin_orbit_eV": 4.1, "least_direct_gap_with_spin_orbit_eV": 4.1}, "structure": {"cell": {"a": 4.755, "c": 9.333}, "sites": [["Sc", "4e", 0, 0, 0.3336], ["W", "2a", 0, 0, 0], ["O", "4f", 0.2875, 0.2875, 0], ["O", "8j", 0.3102, 0.3102, 0.347]], "relaxed_in": "r²SCAN", "starting_structure": "a calculated one from the Alexandria database"}, "ground_state": {"method": "r²SCAN", "program": "dft", "energy_above_hull_meV_per_atom": 9, "band_gap_eV": 2.91, "band_gap_with_spin_orbit_eV": 2.81, "magnetic_order": "none"}, "notes_on_the_results": {"notes": ["Other k-points, in another valley or along a flat band, lie so near an edge in energy that whether the gap is direct is too close to tell. Taken at face value, the conduction band is 0.02 eV higher at a point near k = (0.19, 0, 0) than at Γ.", "On 32 k-points, with the screening and the empty bands cut off at 100 eV, G₀W₀'s gap is an unconverged 4.01 eV. Extrapolating the mesh, from 18 and 32 points, changes that by 0.00 eV. Extrapolating the basis, by runs with harder PAW files and cutoffs of up to 260 eV on a coarser mesh, and by a remainder that is fitted to higher cutoffs in small cells, changes it by +0.20 eV. The numerical error is about ±0.07 eV, mostly from the basis.", "The remaining notes are on the crystal's structure and ground state.", "The crystal lies 9 meV per atom above another structure of this formula, one built by analogy with a form of Sc₂TeO₆, in space group P321."]}, "run_times": {"this_property": ["G₀W₀@r²SCAN quasiparticle energies with their ground state, 5 runs (18 atoms): from 17 s (4 k-points, 551 bands, 100 eV screening cutoff) to 87 s (32 k-points, 551 bands, 100 eV screening cutoff) on 4 vCPUs (Intel Xeon), summing to 3.9 min.", "G₀W₀@r²SCAN quasiparticle energies with their ground state (18 atoms, 4 k-points, 2,095 bands, 260 eV screening cutoff): 48 s on 16 vCPUs (AMD EPYC).", "r²SCAN single point with band energies, 2 runs (18 atoms, 75 k-points): 6 s (bands at 1 k-point) and 9 s (bands at 8 k-points) on 4 vCPUs (Intel Xeon).", "r²SCAN+SOC single point with band energies (18 atoms, 75 k-points, with a search for the band edges over many further k-points): 3 s on one H100 GPU.", "Together these used 29 vCPU-minutes and 3 s of an H100."]}}